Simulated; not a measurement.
{"material": "amorphous Ge₁₅Se₆₇Te₁₈", "nominal_atomic_percent": {"Ge": 15.0, "Se": 67.0, "Te": 18.0}, "how_its_cells_were_made": "A learned potential (a NEP) cooled 6 melts of about 100 atoms (starting temperature 1200 K) at 0.7 K/ps, under 0.3 GPa, and another, PET-MAD, annealed them. VASP, in r²SCAN+rVV10 without spin, then relaxed each glass's atoms and volume at 0 K. The melts were cooled under a load, which was chosen to bring six trial glasses near their measured densities. So fast a quench leaves more disorder than a real glass has, and the composition may really crystallise or unmix.", "cell": "Number 5 of 6. One cell's values scatter about the glass's.", "atoms_in_the_cell": {"Ge": 15, "Se": 67, "Te": 18}, "structure": {"method": "A learned potential's quench, last relaxed in r²SCAN+rVV10 by our DFT code.", "cubic_cell_side_angstrom": 14.713, "positions_angstrom": {"Ge": [[1.97, 4.17, 13.8], [10.06, 10.88, 9.82], [9.77, 3.06, 7.93], [12.19, 12.4, 12.57], [7.1, 8.99, 9.06], [4.73, 6.57, 8.2], [4.82, 14.08, 14.07], [10.09, 6.14, 14.48], [6.73, 4.1, 5.34], [11.83, 6.17, 6.56], [2.0, 11.69, 9.36], [7.9, 5.58, 2.65], [2.97, 13.45, 6.95], [6.3, 11.68, 1.3], [11.35, 6.61, 2.87]], "Se": [[0.32, 3.34, 2.29], [11.92, 2.0, 7.9], [14.16, 0.86, 12.3], [13.27, 11.57, 14.53], [2.82, 2.8, 4.7], [5.09, 2.62, 3.86], [5.17, 14.35, 6.75], [8.6, 13.56, 5.47], [5.32, 3.83, 0.29], [1.14, 3.52, 11.65], [3.47, 11.12, 11.14], [4.39, 12.02, 2.7], [1.69, 4.58, 3.81], [0.02, 4.68, 0.41], [12.42, 8.3, 1.49], [11.22, 4.83, 1.34], [5.81, 5.97, 3.62], [9.91, 1.45, 1.21], [3.26, 2.58, 0.31], [12.03, 7.04, 11.34], [2.01, 9.9, 4.63], [14.01, 8.85, 6.31], [9.75, 5.41, 7.44], [1.06, 5.78, 10.9], [9.23, 7.33, 3.59], [3.21, 11.1, 7.42], [3.55, 8.25, 4.1], [3.86, 8.02, 9.87], [5.73, 4.67, 9.3], [8.43, 3.49, 3.61], [12.68, 5.48, 4.45], [13.85, 5.35, 7.54], [3.26, 9.82, 14.58], [6.64, 0.84, 10.16], [8.08, 11.93, 10.63], [7.75, 5.91, 0.22], [10.55, 8.45, 0.05], [11.52, 10.36, 11.61], [11.82, 1.15, 4.49], [13.76, 13.54, 11.16], [3.24, 6.16, 13.41], [1.78, 14.04, 8.95], [8.11, 1.9, 6.82], [5.84, 11.96, 13.71], [10.88, 5.22, 12.35], [4.34, 5.91, 0.81], [6.84, 9.42, 1.69], [3.51, 14.65, 12.15], [1.63, 14.03, 5.1], [10.1, 13.49, 12.94], [6.41, 7.86, 7.09], [9.41, 8.61, 9.34], [14.57, 10.76, 9.71], [9.67, 2.53, 10.33], [6.77, 11.34, 8.75], [5.06, 13.67, 10.71], [5.96, 8.08, 10.94], [12.11, 1.8, 2.3], [0.47, 0.27, 14.33], [7.97, 13.22, 2.06], [12.43, 13.52, 4.66], [3.59, 14.04, 1.37], [2.27, 4.26, 8.1], [11.68, 8.57, 6.64], [6.68, 0.92, 14.08], [11.16, 12.03, 8.06], [3.01, 6.0, 6.66]], "Te": [[4.35, 2.84, 8.13], [13.25, 13.95, 0.96], [5.91, 2.33, 12.06], [13.0, 3.82, 9.34], [9.66, 14.12, 7.77], [8.66, 11.06, 5.32], [10.8, 10.55, 3.71], [10.45, 1.27, 13.53], [5.05, 0.03, 4.22], [0.31, 9.92, 2.61], [0.08, 8.46, 8.7], [1.84, 11.34, 13.11], [10.11, 12.05, 1.36], [14.28, 7.1, 12.49], [5.75, 9.65, 3.98], [8.28, 4.04, 11.79], [14.15, 13.54, 6.48], [1.52, 8.24, 0.84]]}}, "density": {"method": "The volume that VASP's r²SCAN+rVV10 gave after the learned potential's quench.", "known_error": "It was about 4% under the measured density in 32 chalcogenide glasses and films.", "g_per_cm3": 4.52}, "thermal_conductivity": {"method": "Calculated by the harmonic theory of Allen and Feldman, in r²SCAN+rVV10 without spin, by our plane-wave PAW DFT code. That relaxed the cell's atoms again at its volume, to 0.003 eV/Å, and found its force constants by perturbation theory, at 300 eV and Γ. They were interpolated to 4×4×4 wavevectors, with the long-ranged forces of the Born charges. A mode's diffusivity sums its couplings to the others by the heat flux, and we gave that sum's delta function a Gaussian's standard deviation of 0.34 meV, which is four spacings of the lower half of the modes. The modes have Bose–Einstein statistics, and the structure is frozen at every temperature. Anharmonicity, the long free paths of sound waves, any electrons' heat and a film's interfaces are left out.", "known_error": "It usually reads low, and it failed its check on changes. For about 35 chalcogenide glasses and films at room temperature, it gave a median of about 0.75 of the measured value, and 0.6 to 1.15 for eight in ten. Most bulk selenides read about 0.7, as did Ge₂Sb₂Te₅, the best-measured film, while one laboratory's films and two Te-rich glasses mostly read high. It followed the changes among bulk Ge–Ga–Se glasses, but among like tellurides it did worse than assuming none. Other temperatures are unchecked, and many such glasses soften or crystallise below 600 K.", "at_300_k_w_per_m_k": 0.125, "along_x_y_and_z_at_300_k_w_per_m_k": [0.113, 0.125, 0.138], "by_temperature_w_per_m_k": {"100 K": 0.117, "150 K": 0.122, "200 K": 0.124, "250 K": 0.125, "300 K": 0.125, "400 K": 0.126, "500 K": 0.126, "600 K": 0.126}}, "dielectric_response": {"method": "Perturbation theory in r²SCAN+rVV10 by our DFT code, on one shifted k-point, with the ions' part from the harmonic modes at Γ. One soft mode can dominate that part in a cell.", "known_error": "These weren't checked against measurements, and defect levels in a quenched cell's gap can inflate them. In 99 chalcogenide cells the electronic constant was a median 6% above that of a method in VASP, and the static one 9%. In this cell, the program warned that the k-points may be too few for this response.", "electronic_dielectric_constant": 8.47, "static_dielectric_constant": 13.8, "mean_born_charges_e": {"Ge": 2.46, "Se": -0.77, "Te": 0.82}}, "run_times": ["r²SCAN+rVV10 relaxation, perturbation theory with a field and Allen–Feldman sums in our DFT code (100 atoms): 1,399 s on 16 vCPUs (AMD EPYC)."]}